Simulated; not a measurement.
{"formula": "SrRuO3", "space_group": "I4/mcm", "property": "dilute substitutional solute", "of": {"solute": "Al"}, "method": {"name": "r²SCAN supercell, relaxed in a fixed cell and corrected for its strain", "program": "dft", "known_error": "In pure non-magnetic metals, plain r²SCAN missed 22 measured heats of solution by 0.13 eV on average and up to 0.5, 32 changes of volume by 0.6 Å³ and up to 3.8, with transition metals' the worst, and 18 bindings with a vacancy by 0.07 eV and up to 0.2, and all three heats at saturation were 0.3 to 0.7 eV too high; no compound was checked; no magnet was checked in this functional."}, "notes": ["One atom of Al took the place of one of Ru or Sr or O in a ferromagnetic supercell of 60 atoms that repeats every 9.6 Å, and the atoms were relaxed in the fixed cell. Each of four unlike sites was calculated.", "An element's sites are numbered in the order in which the structure lists them.", "The remaining notes are on the crystal's structure and ground state.", "A real form can lie above another if it is made at high pressure or temperature. DFT can also misrank two forms, as r²SCAN puts rutile above anatase, and hcp Co above bcc.", "Without a U, r²SCAN can turn an insulating oxide or halide with moments into a metal.", "r²SCAN can give a metal moments that are too large, or that the real one lacks, and can choose the wrong order."], "caution": "The crystal's structure or ground state is in some doubt; see the notes after the results.", "structure": {"cell": {"a": 5.519, "c": 7.965}, "sites": [["Sr", "4b", 0, 0.5, 0.25], ["Ru", "4c", 0, 0, 0], ["O", "4a", 0, 0, 0.25], ["O", "8h", 0.2059, 0.7059, 0]], "relaxed_in": "r²SCAN", "starting_structure": "a calculated one from the Materials Project"}, "values": {"replaces": "Ru", "heat_of_solution_from_its_element_eV": -6.7, "chemical_potential_of_the_replaced_atom_for_that_heat_from_its_element_eV": -1.12, "heat_of_solution_at_saturation_eV": 0.12, "change_of_volume_Å3_per_solute_atom": -7.0}, "ground_state": {"method": "r²SCAN", "program": "dft", "energy_above_hull_meV_per_atom": 6, "magnetic_order": "ferromagnetic"}, "notes_on_the_results": {"notes": ["Its heat of solution on Ru is −6.70 eV, counted from fcc Al (space group Fm-3m), so dissolving it gives off heat. That is for the growth of the host that favours the solute most, with a chemical potential, counted from the element at 0 K, of −1.12 eV for Ru, in equilibrium with solid Sr₅Ru₄O₁₅ (structure by analogy). The heat would be −2.98 eV on Sr, 3.06 eV on O2 and 3.34 eV on O1, in the growth that favours each. So those differences needn't be site preferences. The Al prefers the site of Ru to that of Sr by 3.72 eV where the host is grown poorest in Ru or Sr, and the site of Ru to that of Sr by 3.56 eV where it is poorest in O. At saturation the heat on Ru is 0.12 eV, with chemical potentials, counted from the elements at 0 K, of −5.70 eV for Al and 0.00 eV for Ru, in equilibrium with solid Sr₂AlRuO₆ from Alexandria. That heat depends on how stable solid Sr₂AlRuO₆ really is, for which only a predicted structure was used. The higher the heat at saturation, the less dissolves.", "With the Al on Ru, relaxing moves the nearest atoms: 6 O by 0.05 Å inwards on average. The Al stays on the site, and as nearest neighbours has 6 O at 1.92 to 1.97 Å. By the cell's stress and the host's bulk modulus, each atom of Al would shrink the crystal by 7.0 Å³, or 57% of a mean atom's volume. For the fixed cell's strain, 0.03 eV has been taken off its energy there. The solute is set against the supercell relaxed without it, which lies 0.08 eV under the undistorted crystal. The Al has next to no moment. It changes the crystal's net moment by −1.10 μB.", "On Sr the Al would change the volume by −1.8 Å³, ends 1.15 Å off the site, and has 5 O at 1.90 Å.", "With the Al on O2, a check fails. One Sr lies 6.2 Å away, about as far as the supercell reaches, yet its bond to one O, which is 4.6 Å from the defect, goes from 3.03 to 2.58 Å. So the distortion may be that of the defect and its copies together, and a lone one's may differ. With the Al on O1, a check fails. One Sr lies 6.2 Å away, about as far as the supercell reaches, yet its bond to one O, which is 6.2 Å from the defect, goes from 2.56 to 2.95 Å. So the distortion may be that of the defect and its copies together, and a lone one's may differ. That bears only on a much dearer site's figure.", "No site between the atoms was calculated. Each cell was relaxed again after the Al had been pushed 0.3 Å off its place, so that no symmetry could hold it. That lowered the cell's energy by 0.66 eV for the lone Al on O1, and the results above are for that form. A lower form may still have been missed. Zero-point motion and the entropy of vibrations are left out.", "The remaining notes are on the crystal's structure and ground state.", "The crystal lies 6 meV per atom above another structure of this formula, one from the Materials Project in space group Pnma.", "The Ru ions lie on a symmetry axis and, by a rough count from the net moment, may have their d level partly filled, and no run started from a Jahn–Teller distortion that alternates from ion to ion. So r²SCAN could have missed a gap that needs such a distortion, or an order of the orbitals or charges.", "The ground state leaves out spin–orbit coupling, which is strong on Ru, and can change or remove the moments, and with them the order and any gap."]}, "run_times": {"this_property": ["Choice of a supercell: 2 s on 16 vCPUs (AMD EPYC).", "r²SCAN single point, 9 runs (spin-polarised): from 26 s (10 atoms, 1,296 k-points) to 12 min (60 atoms, 216 k-points) on 16 vCPUs (AMD EPYC), summing to 59 min.", "r²SCAN single point, 4 runs (60 atoms, 216 k-points, spin-polarised): 6.5 to 7.8 min each on 32 vCPUs (AMD EPYC), summing to 28 min.", "r²SCAN relaxation in a fixed cell, 13 runs (60 atoms, 3×3×3 k-mesh, spin-polarised): from 64 s (4 steps) to 6.1 min (17 steps) on 16 vCPUs (AMD EPYC), summing to 45 min.", "Together these used 43 vCPU-hours.", "Its runs, timed or not, include those on the perfect crystal, but not any shared ones behind its elements' energies and its competing phases."]}}